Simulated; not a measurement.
{"formula": "Bi2Mg4O9", "space_group": "P-3c1", "property": "vacancy", "of": {"defect": "Mg vacancy", "site": ["Mg", "4d", "1/3", "2/3", 0.3124], "charge": 0}, "method": {"name": "r²SCAN supercell, relaxed in a fixed cell", "program": "dft", "known_error": "In 25 pure metals the vacancy's energy was 0.3 eV from the measured one on average and up to 1.1 eV off, and five vacancies other than O's in compounds with a gap were 0.2 to 1.1 eV too low; no alloy or metallic compound was checked, and of magnetic compounds only two oxides, whose O vacancies were 0.3 and 0.9 eV too high."}, "notes": ["It is in a supercell of 120 atoms that repeats every 10.6 Å.", "In the compound the chemical potential of Mg is at most its element's, and wherever it is lower, the vacancy costs less by as much.", "Only the neutral defect was calculated, though in a crystal with a gap a charged one may cost less.", "An element's sites are numbered in the order in which the structure lists them.", "The values leave out spin–orbit coupling.", "The remaining notes are on the crystal's structure and ground state.", "The gap in r²SCAN is typically 20 to 30% too narrow, by our tests."], "structure": {"cell": {"a": 5.287, "c": 14.23}, "sites": [["Bi", "4c", 0, 0, 0.1406], ["Mg", "4d", "1/3", "2/3", 0.0166], ["Mg", "4d", "1/3", "2/3", 0.3124], ["O", "6f", 0.2966, 0, 0.25], ["O", "12g", 0.0298, 0.3704, 0.9163]], "relaxed_in": "r²SCAN", "starting_structure": "a calculated one from the Alexandria database"}, "values": {"formation_energy_with_its_atom_put_in_its_element_eV": 9.51, "element_as": "hcp Mg (space group P6_3/mmc)", "change_of_net_moment_muB": 0.0}, "ground_state": {"method": "r²SCAN", "program": "dft", "energy_above_hull_meV_per_atom": 0, "magnetic_order": "none"}, "notes_on_the_results": {"notes": ["Of the sites that DFT relaxed, the cheapest is Mg2. With no atom moved, it would take 10.94 eV in a run without spin, and perhaps far less with spin.", "Relaxing moves the nearest atoms: 6 O by between 0.32 Å inwards and 0.29 Å outwards. That counts only the distance from the site, and the whole move is up to 1.05 Å. The distances that shorten by 0.4 Å or more, to under 3.6 Å, are 1 O–O from 3.00 to 1.46 Å, 1 Bi–O from 3.51 to 2.98 Å, 1 Mg–O from 3.81 to 2.97 Å, 1 Bi–O from 4.03 to 3.09 Å, 1 Mg–O from 3.73 to 3.19 Å, 1 Mg–O from 4.23 to 3.43 Å and 2 more, which may include new bonds.", "The crystal's gap in r²SCAN is 1.85 eV, and the vacancy leaves 2.0 electrons in it, about 0.6 eV above the valence band. Further filled levels lie up to about 0.2 eV above the valence band.", "A learned potential (PET-OMat) gave DFT its first guesses, and found no other low minimum by pushing the atoms around this vacancy. Eight further starting structures for DFT had a new bond between two of the vacancy's anions. One of those gave the lowest form. Also relaxed: Mg1 from a pushed guess, 0.30 eV higher (its largest move is O's 0.97 Å, its shortest new contact is O–O at 1.42 Å and its highest filled level lies about 0.4 eV above the valence band); Mg2 from its first guess, 0.32 eV higher (its largest move is O's 0.29 Å); Mg2 from a starting structure with bonded anions, 0.48 eV higher (its largest move is O's 1.02 Å, its shortest new contact is O–O at 1.45 Å and its highest filled level lies about 0.3 eV above the valence band); Mg1 from its first guess, 0.91 eV higher; Mg2 from a starting structure with bonded anions, 0.97 eV higher; Mg2 from a starting structure with bonded anions, 1.04 eV higher; Mg1 from a starting structure with bonded anions, 1.11 eV higher; Mg1 from a starting structure with bonded anions, 1.40 eV higher; Mg1 from a starting structure with bonded anions, 1.61 eV higher."]}, "run_times": {"this_property": ["The learned potential PET-OMat, relaxations of a supercell with a vacancy (119 atoms, 2 defect positions): 83 s on 16 vCPUs (AMD EPYC).", "r²SCAN relaxation in a fixed cell, 15 runs (9 k-points): from 39 s (119 atoms, 5 steps) to 4.5 min (119 atoms, spin-polarised, 11 steps) on 16 vCPUs (AMD EPYC), summing to 28 min.", "r²SCAN single point, 31 runs (119 atoms): from 23 s (9 k-points) to 3.1 min (9 k-points, spin-polarised) on 16 vCPUs (AMD EPYC), summing to 48 min.", "r²SCAN single point (30 atoms, 72 k-points): 16 s on 4 vCPUs (AMD EPYC).", "Together these used 21 vCPU-hours.", "Its runs, timed or not, include those on the perfect crystal, but not any shared ones behind its element's energy."]}}